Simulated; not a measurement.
{"formula": "PdAg8", "space_group": "I4/mmm", "property": "optical response and colour of a metal", "method": {"name": "r²SCAN", "program": "dft", "known_error": "In our tests on 21 metals, its reflectance near 633 nm missed the measured one by 4 percentage points in the median, but by 19 to 28 in copper, TiN and AuAl₂, and in an earlier test by 38 in VN."}, "notes": ["The spectrum is that of independent particles, without local fields or spin–orbit coupling. The free electrons' damping isn't calculated, but taken as 0.1 eV. The transitions between bands are smeared by 0.1 eV, and their lifetimes, which would smooth peaks and dips, are left out.", "A reflectance is a flat surface's at normal incidence, and the colour is that of its mirror reflection in daylight. They and ε are means over polarisations. The film is free-standing and has that mean ε, and the sunlight is AM1.5G. The sphere is far smaller than the wavelength, and a value for a range is a mean over photon energy.", "r²SCAN puts the filled d bands of Ag too high, so any transitions from them begin too low, in a true metal by some tenths of an eV.", "The lowest plasmon is taken as the first energy at which ε₁ rises through zero with an ε₂ under 2, or under 5 if that zero is sharp."], "structure": {"cell": {"a": 8.666, "c": 4.066}, "sites": [["Pd", "2a", 0, 0, 0], ["Ag", "8h", 0.3349, 0.3349, 0], ["Ag", "8i", 0.3317, 0, 0]], "relaxed_in": "r²SCAN", "starting_structure": "a calculated one from the Alexandria database"}, "values": {"unscreened_plasma_energy_of_free_electrons_eV": 7.07, "least_unscreened_plasma_energy_over_polarisations_eV": 6.62, "polarisation_of_plasmon_and_onset": "none, as they are those of the mean ε", "lowest_plasmon_eV": null, "interband_onset_eV": null, "reflectance_percent": {"450 nm": 63, "550 nm": 74, "633 nm": 82, "650 nm": 84}, "permittivity_at_633_nm": {"ε1": -12, "ε2": 5.1}, "interband_ε2": {"0.5 eV": 135, "0.75 eV": 29, "1 eV": 10, "1.25 eV": 5.0, "1.5 eV": 3.0, "2 eV": 4.6, "3 eV": 3.7, "5 eV": 4.2}, "plasmonic_quality_−ε1/ε2_at_633_nm": 2.5, "colour_CIELAB": {"L*": 89, "a*": 2, "b*": 9, "C*": 9}, "sunlight_absorbed_by_an_opaque_piece_percent": 17, "daylight_through_a_10_nm_film_percent": 48, "width_of_hyperbolic_range_eV": 0.0, "absorption_of_a_small_sphere_in_water_um2_per_um3": {"400 to 700 nm": 38, "700 to 1350 nm": 1.1}, "mean_interband_ε2_from_800_to_2500_nm": 24}, "ground_state": {"method": "r²SCAN", "program": "dft", "energy_above_hull_meV_per_atom": 2, "magnetic_order": "none"}, "notes_on_the_results": {"notes": ["The free electrons' plasma energy is 7.07 eV (7.3 across c and 6.6 along c). The mean ε₁ first rises through zero at 7.22 eV, but with an ε₂ of 2.1 that is too damped to count as a plasmon. With such a loss a zero counts only if its width is under a fifth of its energy, and this one's width is more than that energy. The mean ε has no plasmon up to 24 eV.", "Up to 8 eV, the mean ε₂ of the transitions between bands has local peaks of 5.0 at 2.2 eV and 4.9 at 4.2 eV. It is already over 1 at 0.3 eV, the lowest energy that is looked at, so no onset is given.", "Between 0.5 and 5 eV, a small sphere of it in water absorbs with its most prominent peak at 3.12 eV, where its cross-section for each volume is 88 μm² per μm³ and ε is −2.8 + 3.5i for the polarisation that absorbs most. The sphere's plasmon needs ε₁ near −3.5 and a small ε₂."]}, "run_times": {"this_property": ["r²SCAN single point with independent-particle optics (9 atoms, 375 k-points, 137 bands, k·p interpolation between the k-points): 79 s on 4 vCPUs (AMD EPYC)."]}}